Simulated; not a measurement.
{"formula": "K4BaU3O12", "space_group": "Im-3m", "property": "electronic permittivity and Born charges", "method": {"name": "HSE06 perturbation theory, with the ions held, on the structure from r²SCAN", "program": "dft", "known_error": "In our tests of HSE06 on 19 crystals without moments, the electronic permittivity was typically 2% from the measured one, and at worst 35% too low, but no tested crystal had Pa or a heavier actinide."}, "notes": ["The indices and the reflectance, at normal incidence, hold well below the gap and above the vibrations, and the polarisability is by Clausius and Mossotti's relation.", "Tensors have x along a and y in the plane of a and b, and a Born tensor is that of the atom at its site's listed position, with a row for each direction of the field. An element's sites are numbered in the structure's order.", "The values leave out spin–orbit coupling.", "The remaining notes are on the crystal's structure and ground state.", "A real form can lie above another if it is made at high pressure or temperature. DFT can also misrank two forms, as r²SCAN puts rutile above anatase, and hcp Co above bcc.", "Where empty 5f levels set the gap, that in r²SCAN can be far narrower than a hybrid functional's, and we haven't tested it against measurement.", "With spin–orbit coupling a gap in r²SCAN is usually too narrow, so it needn't be nearer the real one than the gap without."], "caution": "Some of these results are doubtful; see the notes after them.", "values": {"electronic_permittivity": 3.7, "refractive_index": 1.92, "principal_refractive_indices": [1.922, 1.922, 1.922], "birefringence": 0.0, "reflectance_below_the_gap": 0.1, "electronic_polarisability_Å3_per_formula_unit": 38.8, "electronic_permittivity_tensor": [[3.7, 0, 0], [0, 3.7, 0], [0, 0, 3.7]], "born_charges_e": [{"site": "K", "mean": 1.21, "tensor": [[1.21, -0.14, -0.14], [-0.14, 1.21, -0.14], [-0.14, -0.14, 1.21]]}, {"site": "Ba", "mean": 3.34}, {"site": "U", "mean": 6.64, "tensor": [[6.04, 0, 0], [0, 6.94, 0], [0, 0, 6.94]]}, {"site": "O1", "mean": -2.64, "tensor": [[-5.96, 0, 0], [0, -0.98, 0], [0, 0, -0.98]]}, {"site": "O2", "mean": -2.04, "tensor": [[-4.13, 0, 0], [0, -1.0, 0], [0, 0, -1.0]]}]}, "structure": {"cell": {"a": 8.825}, "sites": [["K", "8c", 0.25, 0.25, 0.25], ["Ba", "2a", 0, 0, 0], ["U", "6b", 0, 0.5, 0.5], ["O", "12d", 0.25, 0, 0.5], ["O", "12e", 0.2841, 0, 0]], "relaxed_in": "r²SCAN", "starting_structure": "a calculated one from the Materials Project"}, "ground_state": {"method": "r²SCAN", "program": "dft", "energy_above_hull_meV_per_atom": 35, "magnetic_order": "none"}, "notes_on_the_results": {"notes": ["The structure's stability wasn't tested in HSE06. In r²SCAN a vibration at Γ is imaginary, at 75i cm⁻¹.", "The remaining notes are on the crystal's structure and ground state.", "Another structure of this formula, one from the Materials Project in space group R-3m, lies 27 meV per atom below the crystal."]}, "run_times": {"this_property": ["HSE06 single point (20 atoms, 3×3×3 k-mesh): 61 s on 16 vCPUs (Intel Xeon).", "HSE06 DFPT permittivity and Born charges with their ground state (20 atoms, 3×3×3 k-mesh): 1.7 min on 32 vCPUs (Intel Xeon).", "Together these used 72 vCPU-minutes."]}}